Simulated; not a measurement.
{"formula": "Ba4AsN", "space_group": "P2/m", "property": "electric field gradients and quadrupole couplings", "method": {"name": "r²SCAN+rVV10", "program": "dft", "known_error": "In our tests on 74 crystals, 83 quadrupole couplings of various elements lay typically 10% from the measured ones, and within 25% four times in five, though small ones can be far off."}, "notes": ["The gradients are for atoms at rest. Vzz is the tensor's principal value of largest size. A coupling is the size of eQVzz/h, for the isotope's tabulated quadrupole moment Q (Stone, IAEA, INDC(NDS)-0833, 2021). A site's number counts its element's sites in the structure's order."], "caution": "Some of these results are doubtful; see the notes after them.", "values": {"sites": {"Ba1": {"Vzz_1e21_V_per_m2": 4.29, "asymmetry": 0.52, "isotope": "137Ba", "quadrupole_coupling_size_MHz": 24.5, "highest_NQR_line_MHz": 12.8}, "Ba2": {"Vzz_1e21_V_per_m2": 7.22, "asymmetry": 0.68, "isotope": "137Ba", "quadrupole_coupling_size_MHz": 41.2, "highest_NQR_line_MHz": 22.1}, "As": {"Vzz_1e21_V_per_m2": 4.29, "asymmetry": 0.95, "Vzz_axis": "at 54° to its shortest bond (to Ba)", "isotope": "75As", "quadrupole_coupling_size_MHz": 32.2, "highest_NQR_line_MHz": 18.4}, "N": {"Vzz_1e21_V_per_m2": -0.81, "asymmetry": 0.65, "isotope": "14N", "quadrupole_coupling_size_MHz": 0.4, "highest_NQR_line_MHz": 0.365}}}, "structure": {"cell": {"a": 7.667, "b": 4.329, "c": 8.041, "beta": 103.76}, "sites": [["Ba", "2m", 0.3117, 0, 0.8044], ["Ba", "2n", 0.2622, 0.5, 0.2118], ["As", "1a", 0, 0, 0], ["N", "1e", 0.5, 0.5, 0]], "relaxed_in": "r²SCAN+rVV10", "starting_structure": "a calculated one from the Alexandria database"}, "ground_state": {"method": "r²SCAN+rVV10", "program": "dft", "energy_above_hull_meV_per_atom": 114, "magnetic_order": "none"}, "notes_on_the_results": {"notes": ["By Löwdin's projections, As's p orbital along the axis of Vzz holds 1.32 electrons, and the two across it 1.33 each on average. These counts move charge from anions to cations, so they compare only between sites with like neighbours, and to about 0.03 electron. In our tests an imbalance of under 0.2 electron followed the gradient poorly.", "At Ba1, Ba2 and N, a coarser mesh of k-points may change the gradient by up to a quarter, or by 0.04 × 10²¹ V/m² where it is small.", "Where the asymmetry is near 1, Vzz's sign and axis say little."]}, "run_times": {"this_property": ["r²SCAN+rVV10 single point with electric field gradients, 2 runs (6 atoms): 11 s (720 k-points) and 26 s (1,540 k-points) on 16 vCPUs (AMD EPYC).", "r²SCAN+rVV10 single point (6 atoms, 350 k-points): 12 s on 16 vCPUs (AMD EPYC).", "Together these used 13 vCPU-minutes."]}}